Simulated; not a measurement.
{"formula": "La2In2Ga", "space_group": "C2/m", "property": "orbital make-up of the electronic states", "method": {"name": "r²SCAN, with Löwdin's projections of the states", "program": "our DFT code", "known_error": "In our tests on 61 crystals, our DFT code and VASP agreed within 0.05 eV on a centre and 1 point on a share nine times in ten, but another choice of orbitals often changes a share by 10 to 60% of itself, and typically moves a centre by 0.1 eV, or by 0.3 for an early metal's d and 0.7 for a metal's p."}, "notes": ["Our DFT code projects the states on free atoms' orbitals, made orthogonal by Löwdin's method, and our own script averages over energy, so counts and shares are approximate.", "A shell's centre is the mean energy of the middle 80% of its filled states, over all its element's atoms, and its marks are the means around their 10% and 90% points. Its count includes its share of the bonds, so a formally empty shell has one too.", "Energies are from the Fermi level, and states are counted down to −12 eV, or −17 for La 5d, In 5s, In 5p, Ga 4s and Ga 4p. A shell may have gaps between its marks, so its centre is a mean and needn't be a level. Weight in a distant band can pull a mark far out, and the centre too.", "Densities of states are of both spins, and are converged to about 5%, except beside narrow peaks and in dips. Those at the Fermi level are averaged over about 0.1 eV, so beside a steep edge they take in its tail.", "The rest of the states lies in shells that aren't named, such as most elements' outer s, or in no orbital, as between the atoms. Most metals' empty p shells aren't projected on, so their neighbours' counts and shares take in part of that weight.", "The d shell of La is wide enough to take in part of the neighbours' states, so its weight in the filled states and at the Fermi level can be too high.", "The f shell of La is empty in the free atom, so its count is mixed in from other states, and its weight in the filled states and at the Fermi level depends much on the projection.", "These states are calculated without spin–orbit coupling, which would split In 5p."], "values": {"filled_shells": {"La 5d": {"electrons_per_atom": 2.0, "centre_eV": -1.55, "lower_mark_eV": -5.6, "upper_mark_eV": -0.3}, "La 4f": {"electrons_per_atom": 0.1, "centre_eV": -1.1, "lower_mark_eV": -3.8, "upper_mark_eV": -0.2}, "In 5s": {"electrons_per_atom": 1.1, "centre_eV": -5.52, "lower_mark_eV": -7.6, "upper_mark_eV": -2.8}, "In 5p": {"electrons_per_atom": 2.1, "centre_eV": -1.76, "lower_mark_eV": -5.6, "upper_mark_eV": -0.5}, "Ga 4s": {"electrons_per_atom": 1.1, "centre_eV": -6.27, "lower_mark_eV": -7.8, "upper_mark_eV": -3.1}, "Ga 4p": {"electrons_per_atom": 2.2, "centre_eV": -2.07, "lower_mark_eV": -5.7, "upper_mark_eV": -0.5}}, "states_at_the_fermi_level_per_eV_per_atom": 0.61, "mean_states_per_eV_per_atom_in_ranges_from_the_fermi_level": {"−1.5 to 0 eV": 0.85, "−0.3 to 0 eV": 0.54, "0 to 0.3 eV": 0.62, "0 to 1.5 eV": 0.64}, "shares_at_the_fermi_level_percent": {"La 5d": 59, "In 5p": 23, "Ga 4p": 8, "La 4f": 4, "In 5s": 1, "Ga 4s": 1, "the rest": 4}, "states_at_the_fermi_level_per_eV_per_atom_of_its_element": {"La 5d": 0.91, "La 4f": 0.065, "In 5s": 0.018, "In 5p": 0.35, "Ga 4s": 0.018, "Ga 4p": 0.24}}, "structure": {"cell": {"a": 11.977, "b": 4.659, "c": 12.258, "beta": 121.27}, "sites": [["La", "4i", 0.0509, 0, 0.3433], ["La", "4i", 0.1957, 0, 0.0966], ["In", "4i", 0.3631, 0, 0.4271], ["In", "4i", 0.4936, 0, 0.1191], ["Ga", "4i", 0.2434, 0, 0.7028]], "relaxed_in": "r²SCAN", "starting_structure": "a calculated one from the Alexandria database"}, "ground_state": {"method": "r²SCAN", "program": "our DFT code", "energy_above_hull_meV_per_atom": 55, "magnetic_order": "none"}, "notes_on_the_results": {"notes": ["Within 1.5 eV of the Fermi level the density of states, per eV and atom and averaged over about 0.1 eV, is highest (1.41) at the upper end of that range. Within 1.5 eV of the Fermi level it is lowest (0.34) at +1.00 eV."]}, "run_times": {"this_property": ["Our DFT code, r²SCAN single point with density of states (10 atoms, 8×8×8 k-mesh, 16×16×16 k-mesh for the density of states): 2.3 min on 16 vCPUs (AMD EPYC)."]}}